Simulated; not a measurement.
{"formula": "ZnSnP2", "space_group": "I-42d", "property": "the optical frequencies, with the atoms that move in each", "method": {"name": "lattice dynamics at Γ, starting from the crystal as relaxed in rev-vdW-DF2", "program": "VASP 6.6.1", "run_in": "rev-vdW-DF2", "as_run": ["VASP calculated the vibrations at Γ from displacements in rev-vdW-DF2, for the relaxed crystal."], "in_general": "The harmonic frequencies at the zone centre of the primitive cell are calculated in the ground state's own method and magnetic order, for a metal or an insulator. They leave out the longitudinal shift, anharmonicity and the rest of the zone, so they can't show that a crystal is stable. Against 15 or more crystals' measurements, r²SCAN's and HSE06's highest frequency was typically 2 or 3% off, more if soft. Our DFT code gives the force constants, or VASP the forces on displaced atoms, from which our own scripts take them. The scripts impose the crystal's symmetry and the acoustic sum rule, and find the modes."}, "notes": ["VASP calculated the vibrations at Γ from displacements in rev-vdW-DF2, for the relaxed crystal."], "structure": {"cell": {"a": 5.671, "c": 11.379}, "sites": [["Zn", "4a", 0, 0, 0], ["Sn", "4b", 0, 0, 0.5], ["P", "8d", 0.2266, 0.25, 0.125]], "relaxed_in": "rev-vdW-DF2", "starting_structure": "a calculated one from the Materials Project"}, "values": {"lowest_optical_vibration_at_Γ_in_cm⁻¹": 78, "highest_vibration_at_Γ_without_the_longitudinal_shift_in_cm⁻¹": 343}, "notes_on_the_results": {"notes": ["Optical vibrations at Γ in cm⁻¹, each with the element that has the largest share of its kinetic energy: 78 (×2, 47% Sn), 94 (51% Zn), 98 (48% Sn), 109 (×2, 45% Zn), 169 (×2, 67% Zn), 196 (54% Zn), 291 (100% P), 292 (100% P), 306 (×2, 77% P), 309 (74% P), 315 (×2, 81% P), 320 (×2, 85% P), 322 (100% P), 341 (88% P), 343 (88% P). In a polar crystal these are the transverse frequencies.", "Each element's frequency in cm⁻¹, if one of its atoms moved in every primitive cell, all in step, with the other atoms held, as a root mean square over sites and directions: Zn 163, Sn 156 and P 294. The root mean square of all the frequencies at Γ, with the three acoustic ones as zero, is 237 cm⁻¹."]}, "run_times": {"this_calculation": ["VASP, rev-vdW-DF2 forces in one displaced cell for Γ phonons, 7 runs (8 atoms, 200 k-points): 2.3 to 3.5 min each on 16 vCPUs, summing to 20 min."]}}